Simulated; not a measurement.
{"formula": "CmBr2F", "space_group": "R3m", "property": "band gap and magnetic moments under pressure", "method": {"name": "r²SCAN+rVV10, from cells of slightly less and more volume with the shape and atoms relaxed, at 0 K", "program": "dft", "known_error": "In our tests of r²SCAN on nine mostly stiff crystals without moments, the gap's dE/d ln V was on average 1.0 eV from the measured one and its dE/dP 7 meV per GPa, though a soft crystal's error per GPa can be many times that, and those tests say nothing of a magnet's slopes."}, "notes": ["Its molecules, chains or layers are only weakly bound to one another, so the modulus, and any slope per GPa, is rough.", "The slopes leave out spin–orbit coupling, which can change them.", "The remaining notes are on the crystal's structure and ground state.", "Nearly all the compounds of Cm from which the hull is built are copies of like elements' compounds, so a missing competing phase is likelier than usual.", "The gap of a halide in r²SCAN+rVV10 is typically 25 to 35% too narrow, by our tests.", "With spin–orbit coupling a gap in r²SCAN+rVV10 is usually too narrow, so it needn't be nearer the real one than the gap without.", "r²SCAN+rVV10 can choose the wrong magnetic order, or give one to a crystal that really has none."], "caution": "The crystal's structure or ground state is in some doubt; see the notes after the results.", "values": {"gap_slope_with_pressure_meV_per_GPa": -95.8, "gap_slope_with_log_volume_eV": 2.21, "least_direct_gap_slope_with_log_volume_eV": 1.66, "log_moment_slope_with_log_volume": 0.01, "hydrostatic_bulk_modulus_GPa": 23.1}, "structure": {"cell": {"a": 4.087, "c": 20.923}, "sites": [["Cm", "3a", 0, 0, 0], ["Br", "3a", 0, 0, 0.2409], ["Br", "3a", 0, 0, 0.4258], ["F", "3a", 0, 0, 0.6666]], "relaxed_in": "r²SCAN+rVV10", "starting_structure": "a guess, made by putting other elements into another crystal's structure, with its cell estimated from like compounds, by learned potentials and a fit to DFT's volumes"}, "ground_state": {"method": "r²SCAN+rVV10", "program": "dft", "energy_above_hull_meV_per_atom": 0, "band_gap_eV": 3.52, "band_gap_with_spin_orbit_eV": 3.1, "magnetic_order": "ferromagnetic", "kind_of_order_is_decided_in_this_method": false}, "notes_on_the_results": {"notes": ["With 2% less and more volume (steps of 0.02 in ln V), and the shape and atoms relaxed, in the same magnetic order, the pressure changes by +0.52 and −0.40 GPa, which is a bulk modulus of 23.1 GPa. Each 1% of volume changes a by 0.10% and c by 0.80%.", "The r²SCAN+rVV10 gap changes by −44 meV when squeezed and by +44 meV when stretched, so dE/d ln V is 2.21 eV and dE/dP is −95.8 meV per GPa.", "The least direct gap changes by −33 meV when squeezed and by +33 meV when stretched, so its dE/d ln V is 1.66 eV and its dE/dP is −71.9 meV per GPa.", "The integral of the spin density's size, which is 1.77 μB per atom, changes by −0.01% when squeezed and by +0.01% when stretched, so d ln m/d ln V is 0.01. The net moment doesn't change.", "The remaining notes are on the crystal's structure and ground state.", "The crystal's relaxation began in space group Cm with 4 atoms in the primitive cell, and ended within 0.03 Å of the higher symmetry of space group R3m.", "The magnetic order is undecided, since the lowest states are too close to rank with confidence.", "The gap depends on the order: in r²SCAN+rVV10 and on the same k-points, another state, with opposed spins and no net moment, has a gap that is 0.14 eV wider."]}, "run_times": {"this_property": ["r²SCAN+rVV10 relaxation in a fixed cell, 7 runs (4 atoms, 405 k-points, spin-polarised): from 37 s (1 step) to 81 s (4 steps) on 16 vCPUs (Intel Xeon), summing to 7.6 min.", "r²SCAN+rVV10 single point with band energies, 3 runs (4 atoms, 405 k-points, spin-polarised): from 32 s to 44 s (both of those: bands at 89 k-points) on 16 vCPUs (Intel Xeon), summing to 1.8 min.", "Together these used 2.5 vCPU-hours."]}}